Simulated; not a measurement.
{"formula": "MnOF", "space_group": "C2/m", "property": "magnetic ground state among collinear orders", "method": {"name": "r²SCAN+U (U = 1.7 eV on Mn)", "program": "dft", "known_error": "On oxides and halides with a U in our tests, it told rightly whether a magnet has a net moment or is an antiferromagnet in 158 of 184, missed measured ordered moments by 0.3 μB on average, and gave an order to 10 of 11 that really have none. Its competing phases and elements may have used one too. Put on one zero, their energies agreed within 0.13 meV per atom in nine of ten, but about one magnetic run in fifty ended in another state."}, "notes": ["The moments are spins alone, and a site's is that within a sphere whose radius is about 0.4 of its atom's shortest bond.", "A label such as Mn1 counts that element's sites, in the structure's order.", "In our tests on oxides, the gap in r²SCAN with a U missed measured ones by 0.5 eV on average, and was about as often too wide as too narrow.", "With a U, an order of the d orbitals can distort a crystal far more than it really does."], "caution": "Some of these results are doubtful; see the notes after them.", "values": {"magnetic_order": "antiferromagnetic", "kind_of_order_is_decided_in_this_method": false, "net_moment_μB_per_formula_unit": 0.0, "site_moments_μB": {"Mn1": [3.31, -3.31], "Mn2": [3.35, -3.35]}, "list_of_orders": [{"order": "the ground state's order (spins opposed in all of the Mn1–Mn1 pairs at 3.00 Å, all of the Mn2–Mn2 pairs at 3.00 Å, half of the Mn1–Mn2 pairs at 3.93 Å, half of the Mn1–Mn1 pairs at 4.76 Å and half of the Mn2–Mn2 pairs at 4.76 Å)", "energy_meV_per_magnetic_atom": -28}, {"order": "spins opposed in none of the Mn1–Mn1 pairs at 3.00 Å, all of the Mn2–Mn2 pairs at 3.00 Å, half of the Mn1–Mn2 pairs at 3.93 Å, none of the Mn1–Mn1 pairs at 4.76 Å and none of the Mn2–Mn2 pairs at 4.76 Å", "energy_meV_per_magnetic_atom": -28}, {"order": "spins opposed in all of the Mn1–Mn1 pairs at 3.00 Å, all of the Mn2–Mn2 pairs at 3.00 Å, half of the Mn1–Mn2 pairs at 3.93 Å, all of the Mn1–Mn1 pairs at 4.76 Å and half of the Mn2–Mn2 pairs at 4.76 Å", "energy_meV_per_magnetic_atom": -26}, {"order": "parallel spins", "energy_meV_per_magnetic_atom": 0}]}, "structure": {"cell": {"a": 7.291, "b": 6.154, "c": 2.985, "beta": 92.3}, "sites": [["Mn", "2a", 0, 0, 0], ["Mn", "2d", 0, 0.5, 0.5], ["O", "4g", 0, 0.3028, 0], ["F", "4i", 0.1884, 0, 0.4759]], "relaxed_in": "r²SCAN+U (U = 1.7 eV on Mn)", "starting_structure": "a calculated one from the Materials Project"}, "ground_state": {"method": "r²SCAN+U", "program": "dft", "energy_above_hull_meV_per_atom": 11}, "notes_on_the_results": {"notes": ["By their coarse meshes of k-points, the list's energies can be several meV off.", "The crystal's relaxation began in space group Cmmm with 6 atoms in the primitive cell, and didn't keep that symmetry.", "The magnetic order is undecided, since the lowest states are too close to rank with confidence. One of them has a net moment of 2.0 μB per formula unit, and the values are for another. Spins are opposed in all of the Mn1–Mn1 pairs at 2.98 Å and in all of the Mn2–Mn2 pairs at 2.98 Å. The spins form alternating (1 1 −1) layers, 2.6 Å apart.", "This is the lowest state found from 14 collinear starts. The list's distances and energies, per Mn, are from rougher runs with fewer k-points, on the structure relaxed from parallel spins. With the two compared states relaxed and with the full k-points, this state lies 36 meV per Mn below parallel spins. In rougher runs, whose k-points may differ, another magnetic order has nearly the lowest one's energy, and a gap in r²SCAN+U that is about 0.3 eV wider. The list leaves out further states, from −26 up.", "The electrons with a U may settle in several states, and this is the lowest that a search found in this cell. The orbitals with a U have less symmetry than the starting structure, and the atoms were free to follow."]}}